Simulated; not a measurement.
{"material": "Sb on diamond(001)", "family": "contacts to diamond", "design": {"semiconductor": "diamond", "face": "(001)", "contact": "Sb", "termination": null}, "name": "Sb on diamond(001)", "semiconductor": "diamond", "semiconductor_face": "(001)", "contact": "Sb", "contact_structure": "arsenic type", "contact_space_group": "R-3m", "spin": "none, so any magnetic order is left out", "terminating_element": null, "segregated_element": null, "method": "Periodic cells of alternating semiconductor and contact, each with two interfaces and its own orientation of the contact, which takes the strain. The learned potential PET-MAD chose each cell's endings and arrangement. Our DFT code then relaxed all but the semiconductor's middle in r²SCAN (PAW, 480 eV). A barrier joins r²SCAN's Fermi level to the bulk's HSE06 band edges through the electrostatic potential in that middle, with spin–orbit coupling in the valence edge. It and the interface energy are means of the cell's two interfaces. The interface energy is against the bulk semiconductor and the strained contact, whose strain energy is the learned potential's, at the chemical potentials given, which are in the middle of any range that is left free, and against the pure element for any added atoms. That with no reservoir has each cell at the potentials that favour it least, of those that the two crystals allow. A relaxation has settled once its forces are under 0.12 eV/Å and the next step promises under 0.03 eV, or once they are under 0.35 eV/Å and two steps have gained under 0.03 eV.", "check_against_measurements": {"summary": "This method failed its comparison with measurements on such contacts. Against published hole barriers of 38 contacts on bare or terminated diamond, it was 0.62 eV off (root mean square), and 0.31 eV too high on average. The difference between two contacts or terminations was 0.66 eV off, which ties with the 0.67 eV of predicting none. Compounds and interface energies are unchecked. That comparison came before terminated faces were made to keep their order, and a rerun of most of those cases was no better. The calculated gap is 5.30 eV, against a measured 5.47 (as quoted by Baumann and Nemanich, Journal of Applied Physics 83, 2072, 1998). So these values are this method's, and aren't known to be a real contact's.", "properties": {}}, "notes": ["with one cell, the barrier is that of the arrangement found, and another search could give a different one", "every interface is clean and at 0 K; the search lets the outer 3 to 4 Å of each crystal mix, which for a reactive metal can take up most or all of the contact, as that may be only 11 Å thick", "the search is short and can miss the lowest arrangement, and the barriers have no image lowering or band bending", "the k-mesh is shifted to leave out the zone's centre, so states at a band's very edge aren't sampled; a negative barrier means that the Fermi level lies in the band, and its size is rough", "VASP supplied the band edges' small steps from the k-mesh to the true extrema, and the spin–orbit shift"], "electron_barrier_eV": 4.34, "hole_barrier_eV": 0.96, "hse06_band_gap_eV": 5.3, "interface_energy_J_per_m2": 3.92, "interface_energy_with_no_reservoir_J_per_m2": 3.92, "values_are": "means over the cells", "cells_without_a_result": 0, "barrier_standard_error_eV": 0.14, "barrier_standard_error_is": "from the 0.14 eV by which such a contact's cells usually scatter", "chemical_potentials_against_the_elements_eV": {"C": 0.0, "Sb": 0.0}, "cells": [{"contact_face": "(11-20)", "contact_strains_percent": [0.5, -2.3], "area_angstrom2": 57.1, "formula": "C184Sb28", "electron_barrier_eV": 4.34, "hole_barrier_eV": 0.96, "interface_energy_J_per_m2": 3.92, "k_mesh": [4, 4, 1], "largest_force_eV_per_angstrom": 0.092, "relaxation_settled": true, "thickest_mixed_layer_angstrom": 0.0, "contact_atoms": 28, "contact_atoms_over_3.6_angstrom_from_the_semiconductors": 20, "structure_from_the_learned_potential": {"lattice_angstrom": [[7.553, 0.0, 0.0], [-2.518, 7.553, 0.0], [-4.361, 2.18, 35.466]], "species": ["Sb", "Sb", "Sb", "Sb", "Sb", "Sb", "Sb", "Sb", "C", "C", "C", "C", "C", "C", "C", "C", "C", "C", "C", "C", "C", "C", "C", "C", "C", "C", "C", "C", "C", "C", "C", "C", "C", "C", "C", "C", "C", "C", "C", "C", "C", "C", "C", "C", "C", "C", "C", "C", "C", "C", "C", "C", "C", "C", "C", "C", "C", "C", "C", "C", "C", "C", "C", "C", "C", "C", "C", "C", "C", "C", "C", "C", "C", "C", "C", "C", "C", "C", "C", "C", "C", "C", "C", "C", "C", "C", "C", "C", "C", "C", "C", "C", "C", "C", "C", "C", "C", "C", "C", "C", "C", "C", "C", "C", "C", "C", "C", "C", "C", "C", "C", "C", "C", "C", "C", "C", "C", "C", "C", "C", "C", "C", "C", "C", "C", "C", "C", "C", "C", "C", "C", "C", "C", "C", "C", "C", "C", "C", "C", "C", "C", "C", "C", "C", "C", "C", "C", "C", "C", "C", "C", "C", "C", "C", "C", "C", "C", "C", "C", "C", "C", "C", "C", "C", "C", "C", "C", "C", "C", "C", "C", "C", "C", "C", "C", "C", "C", "C", "C", "C", "C", "C", "C", "C", "C", "C", "C", "C", "C", "C", "C", "C", "Sb", "Sb", "Sb", "Sb", "Sb", "Sb", "Sb", "Sb", "Sb", "Sb", "Sb", "Sb", "Sb", "Sb", "Sb", "Sb", "Sb", "Sb", "Sb", "Sb"], "cartesian_positions_angstrom": [[1.159, 0.558, -13.154], [6.381, 2.052, -13.173], [3.654, 4.26, -13.113], [1.361, 5.877, -13.117], [1.688, 3.424, -9.655], [5.842, 3.359, -9.658], [3.361, 6.647, -9.658], [-0.792, 6.717, -9.652], [3.772, 3.495, -8.853], [1.284, 6.58, -8.852], [-1.252, 5.033, -8.169], [1.284, 5.162, -8.102], [3.758, 4.918, -8.106], [6.256, 2.051, -7.937], [6.26, 0.436, -7.925], [1.3, 2.079, -7.922], [1.305, 0.466, -7.934], [3.787, 0.195, -7.866], [3.775, 2.33, -7.867], [0.002, 5.023, -7.258], [5.041, 5.055, -7.265], [2.522, 5.037, -7.2], [-0.001, 2.411, -7.139], [0.006, 0.107, -7.14], [2.527, 0.106, -7.055], [5.039, 0.102, -7.05], [2.523, 2.417, -7.051], [5.035, 2.407, -7.055], [5.039, 6.318, -6.317], [0.007, 3.754, -6.318], [-0.012, 6.306, -6.277], [5.054, 3.767, -6.284], [2.539, 6.307, -6.262], [2.501, 3.764, -6.262], [0.001, 1.258, -6.143], [5.025, 1.256, -6.094], [2.53, 1.259, -6.098], [-1.261, 6.298, -5.382], [3.789, 6.301, -5.378], [1.261, 6.289, -5.369], [-1.25, 3.774, -5.386], [1.253, 3.772, -5.373], [3.783, 3.779, -5.371], [6.299, 1.258, -5.28], [1.256, 1.258, -5.28], [3.776, 1.259, -5.25], [-1.259, 5.035, -4.481], [3.782, 5.04, -4.476], [1.254, 5.032, -4.471], [-1.265, 7.548, -4.442], [3.784, 7.546, -4.442], [1.254, 2.523, -4.441], [6.299, 2.523, -4.444], [1.257, 7.539, -4.43], [3.777, 2.53, -4.43], [2.518, 0.0, -3.561], [2.518, 2.518, -3.561], [2.518, 5.036, -3.561], [5.036, 0.0, -3.561], [5.036, 2.518, -3.561], [5.036, 5.036, -3.561], [7.553, 0.0, -3.561], [0.0, 2.518, -3.561], [0.0, 5.036, -3.561], [2.518, 1.259, -2.67], [2.518, 3.777, -2.67], [2.518, 6.294, -2.67], [5.036, 1.259, -2.67], [5.036, 3.777, -2.67], [5.036, 6.294, -2.67], [0.0, 1.259, -2.67], [0.0, 3.777, -2.67], [0.0, 6.294, -2.67], [1.259, 6.294, -1.78], [3.777, 1.259, -1.78], [3.777, 3.777, -1.78], [3.777, 6.294, -1.78], [6.294, 1.259, -1.78], [6.294, 3.777, -1.78], [-1.259, 6.294, -1.78], [1.259, 1.259, -1.78], [1.259, 3.777, -1.78], [1.259, 7.553, -0.89], [3.777, 2.518, -0.89], [3.777, 5.036, -0.89], [3.777, 7.553, -0.89], [6.294, 2.518, -0.89], [-1.259, 5.036, -0.89], [-1.259, 7.553, -0.89], [1.259, 2.518, -0.89], [1.259, 5.036, -0.89], [2.518, 5.036, 0.0], [5.036, 0.0, 0.0], [5.036, 2.518, 0.0], [5.036, 5.036, 0.0], [7.553, 0.0, 0.0], [0.0, 2.518, 0.0], [0.0, 5.036, 0.0], [2.518, 0.0, 0.0], [2.518, 2.518, 0.0], [2.518, 6.294, 0.89], [5.036, 1.259, 0.89], [5.036, 3.777, 0.89], [5.036, 6.294, 0.89], [0.0, 1.259, 0.89], [0.0, 3.777, 0.89], [0.0, 6.294, 0.89], [2.518, 1.259, 0.89], [2.518, 3.777, 0.89], [3.777, 3.777, 1.78], [3.777, 6.294, 1.78], [6.294, 1.259, 1.78], [6.294, 3.777, 1.78], [-1.259, 6.294, 1.78], [1.259, 1.259, 1.78], [1.259, 3.777, 1.78], [1.259, 6.294, 1.78], [3.777, 1.259, 1.78], [3.777, 5.036, 2.67], [3.777, 7.553, 2.67], [6.294, 2.518, 2.67], [-1.259, 5.036, 2.67], [-1.259, 7.553, 2.67], [1.259, 2.518, 2.67], [1.259, 5.036, 2.67], [1.259, 7.553, 2.67], [3.777, 2.518, 2.67], [5.036, 2.518, 3.561], [5.036, 5.036, 3.561], [7.553, 0.0, 3.561], [0.0, 2.518, 3.561], [0.0, 5.036, 3.561], [2.518, 0.0, 3.561], [2.518, 2.518, 3.561], [2.518, 5.036, 3.561], [5.036, 0.0, 3.561], [0.002, 1.273, 4.438], [2.519, 6.278, 4.438], [2.514, 1.274, 4.437], [-0.007, 6.279, 4.439], [5.039, 1.274, 4.436], [5.032, 6.281, 4.438], [-0.005, 3.778, 4.468], [5.036, 3.777, 4.468], [2.515, 3.778, 4.47], [1.255, 6.274, 5.313], [3.778, 1.271, 5.309], [1.253, 1.272, 5.322], [6.3, 1.276, 5.325], [3.781, 6.28, 5.323], [-1.269, 6.28, 5.328], [1.249, 3.777, 5.371], [3.781, 3.777, 5.372], [-1.261, 3.779, 5.377], [3.774, -0.002, 6.129], [6.296, -0.0, 6.154], [1.254, 0.001, 6.157], [3.781, 5.04, 6.267], [3.776, 2.515, 6.259], [1.253, 5.032, 6.267], [1.244, 2.513, 6.264], [-1.268, 5.037, 6.278], [6.301, 2.52, 6.275], [2.527, -0.001, 6.979], [2.504, 7.555, 6.978], [5.033, 7.553, 7.024], [2.533, 5.05, 7.152], [2.496, 2.5, 7.148], [5.05, 2.504, 7.164], [-0.02, 5.044, 7.17], [5.03, 5.057, 7.205], [0.0, 2.494, 7.203], [2.517, 1.156, 7.932], [2.517, 6.398, 7.932], [0.004, 6.399, 7.936], [5.028, 1.153, 7.939], [5.037, 6.4, 8.022], [-0.004, 1.156, 8.019], [2.516, 3.775, 8.083], [5.035, 3.787, 8.147], [-0.005, 3.758, 8.144], [1.264, 6.487, 8.752], [3.768, 1.063, 8.754], [1.293, 0.818, 8.802], [3.739, 6.737, 8.804], [-1.219, 6.764, 8.814], [6.254, 0.795, 8.813], [3.754, 3.652, 8.983], [1.277, 3.894, 8.986], [6.293, 3.777, 9.045], [3.765, 2.239, 9.735], [1.281, 5.312, 9.739], [-0.811, 5.449, 10.513], [1.676, 2.166, 10.537], [5.842, 2.1, 10.538], [3.369, 5.386, 10.533], [7.06, 0.461, 13.985], [4.3, 2.662, 13.97], [2.026, 4.289, 14.001], [-0.67, 6.512, 13.97], [0.552, 2.616, 15.93], [3.075, 6.378, 15.95], [5.765, 4.332, 15.91], [0.772, 8.153, 15.969], [4.352, 2.722, 18.147], [-0.678, 6.497, 18.173], [2.012, 4.232, 18.15], [4.532, 8.021, 18.182], [0.549, 2.575, 20.361], [3.098, 6.402, 20.395], [5.819, 4.379, 20.371], [0.74, 8.102, 20.403]]}, "structure_relaxed_in_r2scan": {"lattice_angstrom": [[7.553, 0.0, 0.0], [-2.518, 7.553, 0.0], [-4.36, 2.208, 35.693]], "species": ["Sb", "Sb", "Sb", "Sb", "Sb", "Sb", "Sb", "Sb", "C", "C", "C", "C", "C", "C", "C", "C", "C", "C", "C", "C", "C", "C", "C", "C", "C", "C", "C", "C", "C", "C", "C", "C", "C", "C", "C", "C", "C", "C", "C", "C", "C", "C", "C", "C", "C", "C", "C", "C", "C", "C", "C", "C", "C", "C", "C", "C", "C", "C", "C", "C", "C", "C", "C", "C", "C", "C", "C", "C", "C", "C", "C", "C", "C", "C", "C", "C", "C", "C", "C", "C", "C", "C", "C", "C", "C", "C", "C", "C", "C", "C", "C", "C", "C", "C", "C", "C", "C", "C", "C", "C", "C", "C", "C", "C", "C", "C", "C", "C", "C", "C", "C", "C", "C", "C", "C", "C", "C", "C", "C", "C", "C", "C", "C", "C", "C", "C", "C", "C", "C", "C", "C", "C", "C", "C", "C", "C", "C", "C", "C", "C", "C", "C", "C", "C", "C", "C", "C", "C", "C", "C", "C", "C", "C", "C", "C", "C", "C", "C", "C", "C", "C", "C", "C", "C", "C", "C", "C", "C", "C", "C", "C", "C", "C", "C", "C", "C", "C", "C", "C", "C", "C", "C", "C", "C", "C", "C", "C", "C", "C", "C", "C", "C", "Sb", "Sb", "Sb", "Sb", "Sb", "Sb", "Sb", "Sb", "Sb", "Sb", "Sb", "Sb", "Sb", "Sb", "Sb", "Sb", "Sb", "Sb", "Sb", "Sb"], "cartesian_positions_angstrom": [[1.126, 0.537, -13.277], [6.381, 2.048, -13.271], [3.64, 4.286, -13.246], [1.348, 5.856, -13.249], [1.659, 3.456, -9.642], [5.869, 3.384, -9.645], [3.376, 6.615, -9.645], [-0.833, 6.689, -9.648], [3.763, 3.512, -8.862], [1.272, 6.561, -8.863], [-1.258, 5.036, -8.144], [1.276, 5.161, -8.088], [3.758, 4.912, -8.087], [6.26, 2.057, -7.94], [6.262, 0.426, -7.931], [1.288, 2.09, -7.931], [1.294, 0.459, -7.94], [3.782, 0.178, -7.879], [3.771, 2.341, -7.878], [-0.002, 5.028, -7.247], [5.038, 5.047, -7.249], [2.517, 5.036, -7.19], [-0.002, 2.42, -7.138], [0.001, 0.099, -7.14], [2.524, 0.102, -7.066], [5.032, 0.092, -7.058], [2.519, 2.424, -7.058], [5.03, 2.417, -7.065], [5.035, 6.318, -6.316], [0.003, 3.756, -6.316], [-0.016, 6.307, -6.28], [5.052, 3.767, -6.282], [2.538, 6.307, -6.262], [2.5, 3.764, -6.262], [-0.0, 1.259, -6.149], [5.021, 1.257, -6.107], [2.533, 1.26, -6.107], [-1.265, 6.295, -5.383], [3.787, 6.3, -5.374], [1.257, 6.291, -5.372], [-1.252, 3.777, -5.384], [1.251, 3.774, -5.375], [3.781, 3.779, -5.371], [6.296, 1.259, -5.285], [1.257, 1.26, -5.285], [3.777, 1.258, -5.259], [-1.259, 5.036, -4.477], [3.782, 5.038, -4.471], [1.254, 5.034, -4.47], [-1.263, 7.546, -4.445], [3.782, 7.548, -4.441], [1.254, 2.526, -4.442], [6.298, 2.526, -4.445], [1.258, 7.541, -4.433], [3.778, 2.527, -4.433], [2.518, 0.0, -3.561], [2.518, 2.518, -3.561], [2.518, 5.036, -3.561], [5.036, 0.0, -3.561], [5.036, 2.518, -3.561], [5.036, 5.036, -3.561], [7.553, 0.0, -3.561], [0.0, 2.518, -3.561], [0.0, 5.036, -3.561], [2.518, 1.259, -2.67], [2.518, 3.777, -2.67], [2.518, 6.294, -2.67], [5.036, 1.259, -2.67], [5.036, 3.777, -2.67], [5.036, 6.294, -2.67], [0.0, 1.259, -2.67], [0.0, 3.777, -2.67], [0.0, 6.294, -2.67], [1.259, 6.294, -1.78], [3.777, 1.259, -1.78], [3.777, 3.777, -1.78], [3.777, 6.294, -1.78], [6.294, 1.259, -1.78], [6.294, 3.777, -1.78], [-1.259, 6.294, -1.78], [1.259, 1.259, -1.78], [1.259, 3.777, -1.78], [1.259, 7.553, -0.89], [3.777, 2.518, -0.89], [3.777, 5.036, -0.89], [3.777, 7.553, -0.89], [6.294, 2.518, -0.89], [-1.259, 5.036, -0.89], [-1.259, 7.553, -0.89], [1.259, 2.518, -0.89], [1.259, 5.036, -0.89], [2.518, 5.036, 0.0], [5.036, 0.0, 0.0], [5.036, 2.518, 0.0], [5.036, 5.036, 0.0], [7.553, 0.0, 0.0], [0.0, 2.518, 0.0], [0.0, 5.036, 0.0], [2.518, 0.0, 0.0], [2.518, 2.518, 0.0], [2.518, 6.294, 0.89], [5.036, 1.259, 0.89], [5.036, 3.777, 0.89], [5.036, 6.294, 0.89], [0.0, 1.259, 0.89], [0.0, 3.777, 0.89], [0.0, 6.294, 0.89], [2.518, 1.259, 0.89], [2.518, 3.777, 0.89], [3.777, 3.777, 1.78], [3.777, 6.294, 1.78], [6.294, 1.259, 1.78], [6.294, 3.777, 1.78], [-1.259, 6.294, 1.78], [1.259, 1.259, 1.78], [1.259, 3.777, 1.78], [1.259, 6.294, 1.78], [3.777, 1.259, 1.78], [3.777, 5.036, 2.67], [3.777, 7.553, 2.67], [6.294, 2.518, 2.67], [-1.259, 5.036, 2.67], [-1.259, 7.553, 2.67], [1.259, 2.518, 2.67], [1.259, 5.036, 2.67], [1.259, 7.553, 2.67], [3.777, 2.518, 2.67], [5.036, 2.518, 3.561], [5.036, 5.036, 3.561], [7.553, 0.0, 3.561], [0.0, 2.518, 3.561], [0.0, 5.036, 3.561], [2.518, 0.0, 3.561], [2.518, 2.518, 3.561], [2.518, 5.036, 3.561], [5.036, 0.0, 3.561], [-0.0, 1.272, 4.441], [2.519, 6.28, 4.442], [2.516, 1.273, 4.441], [-0.004, 6.279, 4.442], [5.038, 1.273, 4.442], [5.036, 6.281, 4.442], [-0.001, 3.777, 4.469], [5.037, 3.775, 4.469], [2.517, 3.776, 4.47], [1.256, 6.277, 5.317], [3.778, 1.276, 5.317], [1.253, 1.272, 5.324], [6.3, 1.271, 5.328], [3.782, 6.282, 5.326], [-1.264, 6.28, 5.33], [1.253, 3.776, 5.372], [3.781, 3.778, 5.37], [-1.259, 3.778, 5.376], [3.777, -0.0, 6.138], [6.297, -0.0, 6.164], [1.258, 0.001, 6.162], [3.786, 5.041, 6.267], [3.778, 2.519, 6.263], [1.259, 5.034, 6.266], [1.249, 2.512, 6.267], [-1.266, 5.036, 6.278], [6.303, 2.516, 6.275], [2.532, 0.001, 6.989], [2.503, 7.553, 6.988], [5.037, 7.552, 7.03], [2.539, 5.05, 7.154], [2.498, 2.506, 7.154], [5.052, 2.505, 7.167], [-0.015, 5.048, 7.17], [5.033, 5.057, 7.207], [0.003, 2.493, 7.206], [2.521, 1.165, 7.943], [2.517, 6.389, 7.943], [0.01, 6.396, 7.951], [5.029, 1.158, 7.95], [5.039, 6.393, 8.023], [-0.002, 1.158, 8.023], [2.52, 3.778, 8.082], [5.04, 3.784, 8.137], [-0.001, 3.766, 8.137], [1.267, 6.48, 8.766], [3.772, 1.078, 8.765], [1.29, 0.828, 8.812], [3.749, 6.724, 8.812], [-1.222, 6.754, 8.822], [6.259, 0.798, 8.822], [3.761, 3.65, 8.979], [1.278, 3.906, 8.979], [6.296, 3.774, 9.031], [3.765, 2.249, 9.752], [1.277, 5.309, 9.752], [-0.838, 5.425, 10.526], [1.66, 2.194, 10.528], [5.874, 2.118, 10.531], [3.385, 5.364, 10.528], [7.066, 0.48, 14.005], [4.312, 2.703, 14.045], [2.025, 4.272, 14.023], [-0.69, 6.534, 14.061], [0.563, 2.589, 15.971], [3.084, 6.368, 15.971], [5.781, 4.393, 15.978], [0.772, 8.202, 16.02], [4.315, 2.754, 18.236], [-0.715, 6.528, 18.242], [2.033, 4.229, 18.222], [4.553, 8.011, 18.238], [0.558, 2.582, 20.469], [3.094, 6.381, 20.487], [5.805, 4.424, 20.477], [0.747, 8.165, 20.49]]}}], "run_times": ["structure search with the learned potential PET-MAD (212 atoms): 941 s on 16 vCPUs (AMD EPYC).", "r²SCAN relaxation in our DFT code (212 atoms): 125 s on 16 vCPUs (AMD EPYC).", "r²SCAN single point in our DFT code (212 atoms): 259 s on 16 vCPUs (AMD EPYC)."]}